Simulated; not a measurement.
{"formula": "Sc4Co5Al", "space_group": "P4/mmm", "property": "relaxed structure and formation energy", "method": {"name": "r²SCAN", "program": "dft", "known_error": "On magnetic metals in our tests, it missed measured formation enthalpies by 0.08 eV per atom and volumes by 2% on average. Its competing phases and elements may have used any of our builds. Put on one zero, their energies agreed within 0.13 meV per atom in nine of ten, but about one magnetic run in fifty ended in another state."}, "notes": ["A learned potential took the relaxation's first steps, and DFT finished it. No distortion of lower symmetry was looked for, except any that an order of spins or orbitals brings, so the crystal may be unstable against one.", "The hull is built from a list of measured and predicted phases of these elements, in the same method. Most of those were relaxed by a learned potential and then loosely by DFT, which in a few left the potential's cell as it was.", "In our tests the cohesive energies of 22 transition metals missed by 0.4 eV per atom on average, and a compound carries its elements' errors in proportion.", "The states at the Fermi level are averaged over about 0.1 eV.", "A label such as Sc1 counts that element's sites, in the structure's order.", "The formation energy is relative to hcp Sc (ferromagnetic in r²SCAN, unlike the real metal; the moments lower that metal by about 40 meV per Sc atom), ferromagnetic fcc Co (lower in r²SCAN than its usual form) and fcc Al.", "Our list of phases has no other structure of this formula, so none was compared.", "r²SCAN puts the magnetic metals Cr, Fe and Co too low in energy beside many of their compounds, so one that has been made can seem unstable, most of all where that element is among its competing phases. In our tests, the formation energies of CoSb, Co₂P, Zr₂Co, HfCo₂, FeGe, FeSi and Cr₃Si lay about 0.1 to 0.2 eV per atom above measured ones, but those of Pt's alloys with Cr or Fe (CrPt₃, FePt, FePt₃ and Fe₃Pt) lay about as far below.", "r²SCAN can give a metal moments that are too large, or that the real one lacks, and can choose the wrong order."], "structure": {"cell": {"a": 3.112, "c": 15.163}, "sites": [["Sc", "2g", 0, 0, 0.1029], ["Sc", "2g", 0, 0, 0.3085], ["Co", "1c", 0.5, 0.5, 0], ["Co", "2h", 0.5, 0.5, 0.2052], ["Co", "2h", 0.5, 0.5, 0.4141], ["Al", "1b", 0, 0, 0.5]], "relaxed_in": "r²SCAN", "before_relaxation": {"source": "a calculated one from the Alexandria database", "space_group": "P4/mmm", "cell": {"a": 3.083, "c": 15.22}, "sites": [["Sc", "2g", 0, 0, 0.1029], ["Sc", "2g", 0, 0, 0.308], ["Co", "1c", 0.5, 0.5, 0], ["Co", "2h", 0.5, 0.5, 0.2055], ["Co", "2h", 0.5, 0.5, 0.4133], ["Al", "1b", 0, 0, 0.5]]}}, "values": {"formation_energy_eV_per_atom": -0.312, "energy_above_hull_meV_per_atom": 36, "cohesive_energy_eV_per_atom": 4.65, "band_gap_eV": 0.0, "states_at_fermi_level_per_eV_per_atom": 0.3, "unenhanced_sommerfeld_coefficient_mJ_per_K2_per_mol_of_atoms": 0.71, "density_g_per_cm3": 5.67, "volume_Å3_per_atom": 14.68, "magnetic_order": "antiferromagnetic", "kind_of_order_is_decided_in_this_method": true, "net_moment_μB_per_formula_unit": 0.0, "dimensions_of_bonding": 3, "is_polar": false, "nearest_neighbours_Å": {"Co–Al": 2.56, "Sc–Co": 2.69}, "neighbours": {"Sc1": "8 Co (4 at 2.69 and 4 at 2.70 Å) and 6 Sc (4 at 3.11 and 2 at 3.12 Å)", "Sc2": "8 Co (4 at 2.70 and 4 at 2.72 Å), 1 Al at 2.90 Å and 5 Sc (4 at 3.11 and 1 at 3.12 Å)", "Co1": "8 Sc at 2.70 Å and 6 Co at 3.11 Å", "Co2": "8 Sc (4 at 2.69 and 4 at 2.70 Å) and 6 Co (5 at 3.11 and 1 at 3.17 Å)", "Co3": "4 Al at 2.56 Å, 6 Co (1 at 2.61, 4 at 3.11 and 1 at 3.17 Å) and 4 Sc at 2.72 Å", "Al": "8 Co at 2.56 Å and 2 Sc at 2.90 Å"}, "shortest_distances_of_other_pairs_Å": {"Al–Al": 3.11}, "lowest_mixture_of_other_formulas": [{"formula": "Sc2Co3Al", "space_group": "P6_3/mmc", "share_of_atoms": 0.6, "formation_energy_eV_per_atom": -0.382, "structure_is_from": "Alexandria"}, {"formula": "ScCo", "space_group": "Pm-3m", "share_of_atoms": 0.4, "formation_energy_eV_per_atom": -0.295, "structure_is_from": "the Materials Project"}], "energy_above_that_mixture_meV_per_atom": 36}, "run_times": {"relaxation_and_ground_state": ["The learned potential PET-OMat, first guess at the structure, which DFT may not use (10 atoms): 9 s on 4 vCPUs (AMD EPYC).", "r²SCAN single point, 2 runs (10 atoms, spin-polarised): 21 s (64 k-points) and 50 s (324 k-points, light settings) on 4 vCPUs (AMD EPYC).", "r²SCAN single point (20 atoms, 200 k-points, spin-polarised, light settings): 2.2 min on 16 vCPUs (AMD EPYC).", "r²SCAN relaxation, 6 runs (spin-polarised): from 17 s (10 atoms, 288 k-points, 6 steps) to 43 s (20 atoms, 140 k-points, 6 steps) on 16 vCPUs (AMD EPYC), summing to 2.5 min.", "r²SCAN single point, 15 runs (10 atoms): from 11 s (324 k-points, light settings) to 56 s (576 k-points, spin-polarised) on 4 vCPUs (AMD EPYC), summing to 6.0 min.", "r²SCAN single point, 21 runs (20 atoms, spin-polarised): from 10 s (162 k-points, light settings) to 50 s (200 k-points, light settings) on 16 vCPUs (AMD EPYC), summing to 8.2 min.", "r²SCAN single point with band energies (20 atoms, 288 k-points, bands at 120 k-points, spin-polarised): 44 s on 16 vCPUs (AMD EPYC).", "Together these used 4.1 vCPU-hours."]}}